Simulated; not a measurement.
{"formula": "C6H18Cl4CoN2", "space_group": "P-1", "property": "magnetic ground state among collinear orders", "method": {"name": "r²SCAN+rVV10", "program": "dft", "known_error": "On insulators without a U in our tests, it told rightly whether a magnet has a net moment or is an antiferromagnet in 124 of 135, missed measured ordered moments by 0.4 μB on average, and gave an order to 9 of 22 that really have none. Its competing phases and elements may have used any of our builds. Put on one zero, their energies agreed within 0.13 meV per atom in nine of ten, but about one magnetic run in fifty ended in another state."}, "notes": ["The moments are spins alone, and a site's is that within a sphere whose radius is about 0.4 of its atom's shortest bond.", "A label such as Cl1 counts that element's sites, in the structure's order.", "Without a U, the gap in r²SCAN+rVV10 of a compound with moments on an open d shell can be several times too narrow."], "caution": "Some of these results are doubtful; see the notes after them.", "structure": {"cell": {"a": 7.214, "b": 9.714, "c": 9.579, "alpha": 77.96, "beta": 92.63, "gamma": 91.63}, "sites": [["N", "2i", 0.2271, 0.1222, 0.1005], ["N", "2i", 0.2903, 0.7773, 0.4917], ["H", "2i", 0.0376, 0.361, 0.4557], ["H", "2i", 0.0619, 0.528, 0.3456], ["H", "2i", 0.113, 0.1257, 0.1606], ["H", "2i", 0.1861, 0.7984, 0.4133], ["H", "2i", 0.1523, 0.3957, 0.0968], ["H", "2i", 0.2308, 0.5631, 0.721], ["H", "2i", 0.1773, 0.1282, -0.0029], ["H", "2i", 0.2449, 0.8018, 0.5844], ["H", "2i", 0.2323, 0.3796, 0.9301], ["H", "2i", 0.2728, 0.4245, 0.6355], ["H", "2i", 0.2905, 0.0265, 0.1352], ["H", "2i", 0.3996, 0.8439, 0.458], ["H", "2i", 0.3517, 0.6006, 0.4121], ["H", "2i", 0.3416, 0.601, 0.0053], ["H", "2i", 0.3982, 0.2334, 0.2212], ["H", "2i", 0.4902, 0.6252, 0.5621], ["H", "2i", 0.4601, 0.5028, 0.155], ["H", "2i", 0.483, 0.2195, 0.0545], ["Co", "2i", 0.234, 0.0656, 0.7067], ["C", "2i", 0.0166, 0.5319, 0.5659], ["C", "2i", 0.2201, 0.5318, 0.6176], ["C", "2i", 0.2769, 0.3807, 0.0408], ["C", "2i", 0.3483, 0.6275, 0.517], ["C", "2i", 0.3609, 0.2402, 0.1085], ["C", "2i", 0.4147, 0.5024, 0.044], ["Cl", "2i", -0.0001, 0.8208, 0.2185], ["Cl", "2i", 0.1777, 0.8333, 0.793], ["Cl", "2i", 0.262, 0.1118, 0.4688], ["Cl", "2i", 0.4969, 0.1412, 0.8042]], "relaxed_in": "r²SCAN+rVV10", "starting_structure": "a measured one from the Crystallography Open Database"}, "values": {"magnetic_order": "ferromagnetic", "kind_of_order_is_decided_in_this_method": false, "net_moment_μB_per_formula_unit": 3.0, "magnetisation_T": 0.11, "site_moments_μB": {"Co": 2.48, "Cl1": 0.06, "Cl2": 0.06, "Cl3": 0.06, "Cl4": 0.07}, "list_of_orders": [{"order": "spins opposed in none of the Co–Co pairs at 5.42 Å, all at 5.98 Å and all at 9.21 Å", "energy_meV_per_magnetic_atom": -0.8}, {"order": "spins opposed in none of the Co–Co pairs at 5.42 Å, all at 5.98 Å and none at 9.21 Å", "energy_meV_per_magnetic_atom": -0.8}, {"order": "spins opposed in all of the Co–Co pairs at 5.42 Å, none at 5.98 Å and all at 9.21 Å", "energy_meV_per_magnetic_atom": -0.8}, {"order": "spins opposed in all of the Co–Co pairs at 5.42 Å, none at 5.98 Å and none at 9.21 Å", "energy_meV_per_magnetic_atom": -0.8}, {"order": "parallel spins", "energy_meV_per_magnetic_atom": 0}]}, "ground_state": {"method": "r²SCAN+rVV10", "program": "dft", "energy_above_hull_meV_per_atom": 49}, "notes_on_the_results": {"notes": ["By their coarse meshes of k-points, the list's energies can be several meV off.", "The lowest orders that were compared lie within 1 meV per magnetic atom of each other, so in this method the crystal would order only below about 10 K, if at all, unless other pairs of spins couple more strongly.", "Its volume ends 6% smaller than in the measured structure from which it began. The calculation leaves out thermal and zero-point expansion.", "The magnetic order is undecided, since the lowest states are too close to rank with confidence. One of them has opposed spins and no net moment, and the values are for another.", "No state is clearly lower than this one, of those found from 22 collinear starts. The list's distances and energies, per Co, are from rougher runs with fewer k-points, on the structure relaxed from parallel spins. With the full k-points, and relaxed only where that promised a gain, the best other state lies 0.8 meV per Co lower. That is so slight that parallel spins are shown by convention. The list leaves out further states, from 0.0 up."]}}